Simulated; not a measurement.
{"formula": "La3Ru2Ag", "space_group": "P4/mmm", "property": "optical response and colour of a metal", "method": {"name": "r²SCAN", "program": "dft", "known_error": "In our tests on 21 metals, its reflectance near 633 nm missed the measured one by 4 percentage points in the median, but by 19 to 28 in copper, TiN and AuAl₂, and in an earlier test by 38 in VN."}, "notes": ["The spectrum is that of independent particles, without local fields or spin–orbit coupling. The free electrons' damping isn't calculated, but taken as 0.1 eV. The transitions between bands are smeared by 0.1 eV, and their lifetimes, which would smooth peaks and dips, are left out.", "A reflectance is a flat surface's at normal incidence, and the colour is that of its mirror reflection in daylight. They and ε are means over polarisations. The film is free-standing and has that mean ε, and the sunlight is AM1.5G. The sphere is far smaller than the wavelength, and a value for a range is a mean over photon energy.", "r²SCAN misplaces the f levels of La, so the transitions from or to them are unreliable.", "The lowest plasmon is taken as the first energy at which ε₁ rises through zero with an ε₂ under 2, or under 5 if that zero is sharp. The strongest peak of energy loss can lie far higher. Over 8 eV ε₁ often grazes zero, so the plasmon can be many eV wide, and another zero could have counted. Its energy hasn't been tested against measurement."], "structure": {"cell": {"a": 3.529, "c": 11.628}, "sites": [["La", "1a", 0, 0, 0], ["La", "2g", 0, 0, 0.307], ["Ru", "2h", 0.5, 0.5, 0.1632], ["Ag", "1d", 0.5, 0.5, 0.5]], "relaxed_in": "r²SCAN", "starting_structure": "a calculated one from the Alexandria database"}, "values": {"unscreened_plasma_energy_of_free_electrons_eV": 3.76, "least_unscreened_plasma_energy_over_polarisations_eV": 3.14, "polarisation_of_plasmon_and_onset": "across c", "lowest_plasmon_eV": 10.75, "interband_onset_eV": null, "reflectance_percent": {"450 nm": 56, "550 nm": 55, "633 nm": 54, "650 nm": 54}, "permittivity_at_633_nm": {"ε1": 2.6, "ε2": 22}, "interband_ε2": {"0.5 eV": 52, "0.75 eV": 42, "1 eV": 35, "1.25 eV": 31, "1.5 eV": 27, "2 eV": 22, "3 eV": 16, "5 eV": 7.2}, "colour_CIELAB": {"L*": 79, "a*": -1, "b*": -1, "C*": 2}, "sunlight_absorbed_by_an_opaque_piece_percent": 41, "daylight_through_a_10_nm_film_percent": 19, "width_of_hyperbolic_range_eV": 0.0, "absorption_of_a_small_sphere_in_water_um2_per_um3": {"400 to 700 nm": 13, "700 to 1350 nm": 4.8}, "mean_interband_ε2_from_800_to_2500_nm": 37}, "ground_state": {"method": "r²SCAN", "program": "dft", "energy_above_hull_meV_per_atom": 58, "magnetic_order": "none"}, "notes_on_the_results": {"notes": ["The free electrons' plasma energy is 3.76 eV (4.0 across c and 3.1 along c). The plasmon is given for light polarised across c, where the crystal conducts best. That polarisation's ε₁ first rises through zero at 1.60 eV, but with an ε₂ of 22 that is too damped to count as a plasmon. The lowest zero that is sharp, or has little loss, is the plasmon at 10.75 eV.", "For light polarised across c, the ε₂ of the transitions between bands is already over 1 at 0.3 eV, the lowest energy that is looked at, so no onset is given. A clear window, in which it stays under 1 just above the plasmon, is looked for only where the plasmon lies under 5 eV.", "The absorption of a small sphere of it in water has no strong, clear peak between 0.5 and 5 eV, but rises to 74 μm² per μm³ by 5 eV. The sphere's plasmon needs ε₁ near −3.5 and a small ε₂.", "From 0.53 eV to 1.59 eV, ε₁ is negative for one polarisation and positive for another. But to count as hyperbolic it has to be larger in size than ε₂ in both, and no such range is 0.05 eV wide. Within that stretch it comes nearest at 1.00 eV, where ε is −17 + 36i across c and 27 + 38i along c."]}, "run_times": {"this_property": ["r²SCAN single point with independent-particle optics (6 atoms, 432 k-points, 130 bands, k·p interpolation between the k-points): 93 s on 4 vCPUs (AMD EPYC)."]}}